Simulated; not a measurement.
{"material": "amorphous SiO₂/largely crystalline HfO₂ with an oxide layer of 75% Ce and 25% Eu", "family": "dipole layers between amorphous silica and largely crystalline hafnia", "design": {"dopant": "Eu", "codopant": "Ce", "share": 75}, "added_cations_1e14_per_cm2": {"Ce": 5.44, "Eu": 1.81}, "method": "Learned potentials made this structure. NEP89 quenched the two films, and PET-MAD relaxed them, and then, with every mass set to 25 u, melted the middle of the stack at 5000 K, held it at 3200 K for 4.5 ps, cooled it to 1400 K in 9 ps and then to 100 K, and relaxed it. r²SCAN in VASP at 420 eV (PAW, Γ point, dipole correction) then relaxed it for up to 12 steps, towards 0.12 eV/Å. Atoms tagged 0 stayed where the potentials put them, and those tagged 2 moved as one body. A threshold shift is the vacuum step of a blank, which is the same stack with a layer of HfO₂, less this stack's. The learned potential is poor for open 4f shells, so it melted Y in place of Eu, and only the DFT relaxation tells the two apart. There Eu is trivalent, with its 4f electrons held in the core, so their levels are left out of the gap. Our DFT code has no PAW file of Eu, Gd or Yb with 4f in the core, so VASP calculated these cells. The undoped ones are our DFT code's.", "check_against_measurements": "This method missed its check: for six elements, differences between mean shifts were 0.32 V off, where 0.25 was allowed and predicting no change gives 0.44. That supports a large change's direction, and not its size. The other quantities are unchecked. No measured shift was compared for Ce. No measured shift was compared for Eu.", "limits": "There is no silicon channel, gate metal or fixed charge, and the layer was put at the interface by hand. The potentials have no explicit long-range electrostatics. PET-MAD's energies favour large dipoles more than r²SCAN's do, so it probably exaggerates differences between layers. The slab's free faces can set its gap. The melt's height is fixed by an assumed volume for each oxide, which the added thickness mostly repeats.", "note": "This is one small glass. Its step scatters from glass to glass by 0.6 to 1.2 V, depending on the layer, so only the mean of many is a prediction. A state's shares are of its weight inside VASP's PAW spheres, and another division would give other shares.", "zero_of_the_shifts": "The blank only adds HfO₂ to HfO₂, which should shift nothing, yet its vacuum step lies 0.26 ± 0.05 V from that of the stack with no layer, for an unknown cause. So the zero of these shifts is unsure by about that much, and those from the blank were mostly more negative than the measured ones.", "threshold_shift_of_all_cells_V": {"mean": -0.483, "standard_error": 0.062, "cells": 123, "mean_from_the_stack_with_no_layer": -0.203}, "r2SCAN": {"vacuum_step_hafnia_less_silica_eV": -0.456, "slab_gap_eV": 0.55, "highest_filled_state_shares": {"Si": 0.0, "O": 0.95, "Hf": 0.05, "Ce": 0.0, "Eu": 0.0}, "lowest_empty_state_shares": {"Si": 0.0, "O": 0.01, "Hf": 0.0, "Ce": 0.99, "Eu": 0.0}, "threshold_shift_V": -0.784, "largest_force_left_eV_per_angstrom": 0.259, "dopants": {"Ce": {"effective_coordination_number": 4.47, "oxygen_bond_angstrom": 2.194, "share_of_its_oxygens_on_Si": 0.46, "share_of_its_oxygens_on_Hf": 0.64}, "Eu": {"effective_coordination_number": 5.06, "oxygen_bond_angstrom": 2.271, "share_of_its_oxygens_on_Si": 0.73, "share_of_its_oxygens_on_Hf": 0.27}}, "Si_O_Si_bridges": 37, "oxygens_on_one_Si": 22, "O_O_bonds": 0}, "structure_from_the_learned_potentials": {"cell_angstrom": [10.5, 10.5, 30.0], "elements": "Si Si O O O O Si Si O Si Si Si O O Si O O O O O Si Si Si O Si Si O O Si Si O Si O O O O O Si Si O O O O O O O O O O O Si O Si O O O Si O O O Si O O O O O O O O Si Si O O O O O Hf Hf Hf O O O Hf O O O O O Hf O Hf O Hf O O O O Hf O O Hf O Hf Hf Hf O O Hf Hf O Hf O O O O O Hf O O O O O Hf Hf Hf O Hf O Hf O O O O O O Hf O O O O O Hf O Hf O O O Ce Eu O O O Ce Ce O Eu Ce O O O O O O O O Ce Ce", "tags": "11101110100010000010101010011111000100001110011001001010010111100110010111211111121212222121212112221222111211222212111221212112221111222222112111111111111111111111111", "positions_angstrom": [[8.82, 0.33, 13.364], [8.271, 0.927, 9.448], [2.044, 5.803, 9.867], [2.651, 1.291, 7.473], [10.214, 0.65, 12.462], [5.681, 8.39, 12.576], [1.927, 8.751, 15.32], [8.625, 1.405, 6.363], [7.795, 10.003, 12.371], [2.862, 2.906, 7.403], [1.826, 6.92, 8.756], [10.411, 3.842, 6.314], [0.185, 3.425, 13.341], [6.499, 3.457, 7.637], [7.624, 4.631, 7.681], [4.256, 3.054, 6.482], [7.015, 5.874, 6.857], [8.949, 10.359, 5.941], [4.142, 4.829, 11.03], [7.37, 8.236, 5.815], [0.076, 10.16, 11.182], [3.783, 0.12, 7.51], [2.772, 4.4, 10.225], [3.461, 9.398, 6.479], [7.219, 8.502, 12.089], [7.291, 8.768, 9.021], [8.755, 1.414, 8.007], [0.161, 1.74, 15.276], [0.404, 4.376, 12.043], [8.062, 3.922, 10.518], [9.503, 4.284, 11.172], [4.967, 0.512, 17.481], [2.096, 7.242, 5.61], [6.136, 8.044, 8.131], [7.091, 1.838, 5.877], [8.293, 1.787, 13.806], [9.135, 4.276, 7.226], [0.604, 6.722, 6.097], [6.324, 7.329, 6.668], [3.176, 3.6, 8.862], [3.218, 1.751, 14.872], [10.414, 8.666, 11.662], [7.937, 2.31, 10.236], [7.843, 4.937, 9.244], [9.776, 2.42, 5.732], [7.384, 8.12, 10.502], [1.542, 8.421, 9.29], [1.421, 3.504, 6.897], [3.222, 7.095, 7.933], [7.966, 7.33, 12.97], [3.409, 7.758, 6.455], [8.639, 8.682, 8.062], [5.311, 4.276, 12.086], [4.869, 7.239, 5.946], [3.327, 8.548, 11.168], [10.0, 7.893, 5.832], [8.78, 8.806, 6.414], [1.636, 0.041, 10.738], [7.026, 10.352, 9.269], [6.823, 4.257, 11.501], [2.487, 4.735, 16.671], [9.198, 5.579, 14.68], [1.682, 3.659, 11.197], [5.224, 0.85, 7.286], [3.758, 9.966, 8.971], [2.909, 4.352, 18.234], [5.489, 1.877, 16.808], [0.204, 5.249, 5.477], [0.657, 6.54, 7.715], [2.609, 9.419, 10.022], [5.748, 2.313, 6.765], [9.542, 0.146, 10.047], [2.382, 9.181, 16.808], [6.202, 2.464, 20.781], [7.921, 2.51, 24.518], [3.626, 0.553, 18.41], [7.175, 5.903, 14.354], [4.796, 4.128, 20.382], [4.896, 7.764, 20.4], [3.75, 5.902, 20.472], [0.56, 7.842, 15.368], [2.671, 6.014, 24.512], [2.241, 6.1, 19.116], [10.362, 2.512, 24.461], [3.71, 4.554, 15.655], [7.923, 6.008, 24.513], [2.664, 9.513, 24.515], [10.316, 7.765, 22.504], [9.067, 7.761, 24.09], [8.976, 6.07, 20.711], [6.48, 9.509, 22.99], [0.506, 2.523, 20.756], [9.068, 0.758, 24.093], [6.243, 6.051, 20.878], [7.594, 4.256, 22.701], [0.96, 4.413, 16.139], [6.04, 0.456, 18.785], [3.814, 0.76, 24.091], [5.067, 0.759, 22.506], [7.596, 0.757, 22.704], [10.202, 4.39, 20.401], [5.067, 7.758, 22.504], [3.815, 7.762, 24.088], [3.817, 4.261, 24.092], [10.258, 0.664, 20.32], [6.25, 9.422, 20.854], [5.991, 4.436, 18.765], [1.231, 6.014, 22.985], [7.577, 9.421, 19.169], [3.67, 2.502, 20.442], [6.481, 6.008, 22.989], [7.595, 7.761, 22.703], [5.067, 4.26, 22.508], [10.318, 0.76, 22.505], [1.051, 9.547, 20.808], [10.364, 6.013, 24.458], [9.18, 3.264, 14.864], [6.133, 6.843, 15.677], [3.681, 9.555, 20.503], [2.345, 7.765, 22.696], [2.346, 0.764, 22.699], [3.549, 7.771, 18.785], [6.48, 2.506, 22.991], [7.543, 5.954, 19.219], [1.228, 9.514, 22.985], [8.463, 3.929, 19.573], [4.718, 0.833, 20.421], [10.359, 9.514, 24.46], [1.231, 2.513, 22.987], [2.67, 2.513, 24.516], [7.147, 3.971, 14.762], [6.186, 7.702, 18.794], [2.328, 6.376, 16.974], [5.116, 9.672, 16.612], [5.106, 9.509, 24.458], [9.068, 4.258, 24.088], [5.112, 2.509, 24.464], [5.113, 6.013, 24.464], [7.916, 9.51, 24.523], [2.346, 4.263, 22.701], [8.603, 1.007, 19.204], [10.116, 7.754, 20.383], [10.317, 4.259, 22.502], [2.238, 9.511, 18.922], [5.432, 5.559, 13.141], [1.056, 6.034, 20.893], [3.21, 7.863, 14.706], [9.692, 0.351, 16.61], [5.032, 3.039, 14.99], [0.961, 7.801, 18.851], [9.196, 9.857, 14.58], [0.658, 0.27, 18.54], [3.922, 7.29, 12.686], [7.279, 2.605, 18.42], [8.63, 2.428, 16.668], [10.16, 7.432, 13.371], [10.208, 6.178, 16.845], [8.733, 7.683, 18.831], [4.807, 2.965, 12.8], [1.682, 9.914, 14.232], [8.343, 5.496, 17.357], [0.378, 5.148, 18.67], [8.131, 9.79, 17.244], [0.821, 5.867, 12.442], [9.006, 9.466, 20.61], [1.72, 1.546, 13.721], [4.504, 7.653, 16.706]]}, "structure_after_r2SCAN": {"cell_angstrom": [10.5, 10.5, 30.0], "elements": "Si Si O O O O Si Si O Si Si Si O O Si O O O O O Si Si Si O Si Si O O Si Si O Si O O O O O Si Si O O O O O O O O O O O Si O Si O O O Si O O O Si O O O O O O O O Si Si O O O O O Hf Hf Hf O O O Hf O O O O O Hf O Hf O Hf O O O O Hf O O Hf O Hf Hf Hf O O Hf Hf O Hf O O O O O Hf O O O O O Hf Hf Hf O Hf O Hf O O O O O O Hf O O O O O Hf O Hf O O O Ce Eu O O O Ce Ce O Eu Ce O O O O O O O O Ce Ce", "tags": "11101110100010000010101010011111000100001110011001001010010111100110010111211111121212222121212112221222111211222212111221212112221111222222112111111111111111111111111", "positions_angstrom": [[8.851, 0.1, 13.409], [8.274, 0.927, 9.448], [2.061, 5.808, 9.876], [2.651, 1.291, 7.473], [10.2, 0.487, 12.474], [5.662, 8.177, 12.487], [2.043, 8.464, 15.316], [8.625, 1.405, 6.363], [7.78, 9.824, 12.432], [2.862, 2.906, 7.403], [1.826, 6.92, 8.756], [10.411, 3.842, 6.314], [0.182, 3.26, 13.307], [6.499, 3.457, 7.637], [7.624, 4.631, 7.681], [4.256, 3.054, 6.482], [7.015, 5.874, 6.857], [8.949, 10.359, 5.941], [4.139, 4.808, 11.03], [7.37, 8.236, 5.815], [0.07, 10.074, 11.141], [3.783, 0.12, 7.51], [2.762, 4.385, 10.22], [3.461, 9.398, 6.479], [7.224, 8.335, 12.063], [7.291, 8.768, 9.021], [8.755, 1.414, 8.007], [0.272, 1.489, 15.196], [0.434, 4.27, 12.068], [8.088, 3.926, 10.515], [9.528, 4.265, 11.188], [5.119, 0.203, 17.462], [2.096, 7.242, 5.61], [6.136, 8.044, 8.131], [7.091, 1.838, 5.877], [8.326, 1.516, 13.945], [9.135, 4.276, 7.226], [0.604, 6.722, 6.097], [6.324, 7.329, 6.668], [3.176, 3.6, 8.862], [3.408, 1.268, 14.614], [10.426, 8.567, 11.572], [7.947, 2.316, 10.228], [7.843, 4.937, 9.244], [9.776, 2.42, 5.732], [7.417, 8.06, 10.467], [1.544, 8.432, 9.258], [1.421, 3.504, 6.897], [3.222, 7.095, 7.933], [7.975, 7.151, 12.914], [3.409, 7.758, 6.455], [8.639, 8.682, 8.062], [5.324, 4.196, 12.049], [4.869, 7.239, 5.946], [3.304, 8.49, 11.161], [10.0, 7.893, 5.832], [8.78, 8.806, 6.414], [1.635, 0.01, 10.74], [7.026, 10.352, 9.269], [6.852, 4.272, 11.504], [2.568, 4.429, 16.576], [9.242, 5.458, 14.687], [1.688, 3.598, 11.159], [5.224, 0.85, 7.286], [3.758, 9.966, 8.971], [2.998, 4.045, 18.136], [5.626, 1.571, 16.783], [0.204, 5.249, 5.477], [0.657, 6.54, 7.715], [2.62, 9.396, 10.018], [5.748, 2.313, 6.765], [9.536, 0.127, 10.044], [2.538, 8.932, 16.771], [6.353, 2.147, 20.716], [8.073, 2.197, 24.456], [3.77, 0.23, 18.379], [7.265, 5.686, 14.277], [4.954, 3.822, 20.365], [5.047, 7.457, 20.354], [3.906, 5.585, 20.384], [0.681, 7.573, 15.459], [2.823, 5.702, 24.449], [2.388, 5.778, 19.051], [10.515, 2.2, 24.399], [3.717, 4.119, 15.509], [8.075, 5.696, 24.451], [2.816, 9.201, 24.453], [10.469, 7.453, 22.442], [9.22, 7.449, 24.028], [9.143, 5.766, 20.678], [6.633, 9.197, 22.928], [0.651, 2.208, 20.689], [9.22, 0.446, 24.031], [6.39, 5.746, 20.835], [7.746, 3.944, 22.639], [1.014, 4.181, 16.071], [6.193, 0.147, 18.759], [3.967, 0.448, 24.029], [5.219, 0.447, 22.444], [7.748, 0.445, 22.642], [10.359, 4.081, 20.354], [5.22, 7.446, 22.442], [3.967, 7.45, 24.026], [3.969, 3.949, 24.03], [10.396, 0.351, 20.275], [6.409, 9.108, 20.799], [6.124, 4.136, 18.749], [1.383, 5.702, 22.922], [7.736, 9.095, 19.129], [3.84, 2.196, 20.377], [6.633, 5.696, 22.927], [7.747, 7.448, 22.64], [5.219, 3.947, 22.446], [10.47, 0.448, 22.443], [1.205, 9.244, 20.747], [10.516, 5.701, 24.396], [9.261, 3.048, 14.866], [6.283, 6.56, 15.663], [3.841, 9.239, 20.464], [2.497, 7.452, 22.634], [2.498, 0.451, 22.637], [3.696, 7.474, 18.744], [6.632, 2.194, 22.929], [7.697, 5.636, 19.212], [1.38, 9.202, 22.923], [8.602, 3.63, 19.583], [4.871, 0.518, 20.392], [10.511, 9.202, 24.398], [1.384, 2.2, 22.925], [2.822, 2.201, 24.454], [7.27, 3.755, 14.662], [6.342, 7.397, 18.763], [2.528, 6.076, 16.9], [5.277, 9.36, 16.599], [5.258, 9.197, 24.396], [9.22, 3.946, 24.026], [5.264, 2.197, 24.402], [5.266, 5.701, 24.402], [8.068, 9.197, 24.461], [2.498, 3.95, 22.639], [8.768, 0.704, 19.158], [10.281, 7.431, 20.336], [10.47, 3.946, 22.44], [2.38, 9.198, 18.901], [5.407, 5.431, 13.156], [1.224, 5.725, 20.834], [3.321, 7.584, 14.675], [9.82, 0.116, 16.636], [5.171, 2.665, 14.863], [1.127, 7.486, 18.802], [9.307, 9.561, 14.543], [0.79, -0.058, 18.491], [3.892, 7.116, 12.614], [7.408, 2.324, 18.414], [8.796, 2.181, 16.663], [10.211, 7.391, 13.402], [10.267, 5.919, 16.852], [8.891, 7.344, 18.787], [4.865, 2.82, 12.641], [1.685, 9.531, 14.149], [8.43, 5.122, 17.358], [0.516, 4.85, 18.636], [8.288, 9.486, 17.226], [0.918, 5.739, 12.49], [9.171, 9.141, 20.538], [1.757, 1.26, 13.658], [4.643, 7.348, 16.704]]}, "run_times": ["melt and quench of 2 cells with the learned potential PET-MAD, 64 runs (167 atoms): 2,068 to 5,262 s each on 4 vCPUs (AMD EPYC, Intel Xeon).", "r²SCAN relaxation in VASP, 128 runs (167 atoms): 1,281 to 13,931 s each on 16 vCPUs (AMD EPYC, Intel Xeon).", "HSE06 single point in VASP, 4 runs (167 atoms): 1,666 to 3,541 s each on 16 vCPUs (AMD EPYC, Intel Xeon)."]}